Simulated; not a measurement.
{"formula": "La2CuZn3", "space_group": "Fmmm", "property": "optical response and colour of a metal", "method": {"name": "r²SCAN", "program": "dft", "known_error": "In our tests on 21 metals, its reflectance near 633 nm missed the measured one by 4 percentage points in the median, but by 19 to 28 in copper, TiN and AuAl₂, and in an earlier test by 38 in VN."}, "notes": ["The spectrum is that of independent particles, without local fields or spin–orbit coupling. The free electrons' damping isn't calculated, but taken as 0.1 eV. The transitions between bands are smeared by 0.1 eV, and their lifetimes, which would smooth peaks and dips, are left out.", "A reflectance is a flat surface's at normal incidence, and the colour is that of its mirror reflection in daylight. They and ε are means over polarisations. The film is free-standing and has that mean ε, and the sunlight is AM1.5G. The sphere is far smaller than the wavelength, and a value for a range is a mean over photon energy.", "r²SCAN misplaces the f levels of La, so the transitions from or to them are unreliable.", "The lowest plasmon is taken as the first energy at which ε₁ rises through zero with an ε₂ under 2, or under 5 if that zero is sharp. The strongest peak of energy loss can lie far higher. Over 8 eV ε₁ often grazes zero, so the plasmon can be many eV wide, and another zero could have counted. Its energy hasn't been tested against measurement."], "values": {"unscreened_plasma_energy_of_free_electrons_eV": 3.86, "least_unscreened_plasma_energy_over_polarisations_eV": 3.74, "polarisation_of_plasmon_and_onset": "none, as they are those of the mean ε", "lowest_plasmon_eV": 12.15, "interband_onset_eV": null, "reflectance_percent": {"450 nm": 54, "550 nm": 64, "633 nm": 66, "650 nm": 67}, "permittivity_at_633_nm": {"ε1": -10, "ε2": 14}, "interband_ε2": {"0.5 eV": 81, "0.75 eV": 48, "1 eV": 40, "1.25 eV": 36, "1.5 eV": 26, "2 eV": 14, "3 eV": 6.7, "5 eV": 7.1}, "plasmonic_quality_−ε1/ε2_at_633_nm": 0.73, "colour_CIELAB": {"L*": 84, "a*": -4, "b*": 9, "C*": 10}, "sunlight_absorbed_by_an_opaque_piece_percent": 33, "daylight_through_a_10_nm_film_percent": 32, "width_of_hyperbolic_range_eV": 0.0, "absorption_of_a_small_sphere_in_water_um2_per_um3": {"400 to 700 nm": 28, "700 to 1350 nm": 4.2}, "mean_interband_ε2_from_800_to_2500_nm": 43}, "structure": {"cell": {"a": 7.393, "b": 9.1, "c": 15.768}, "sites": [["La", "8f", 0.25, 0.25, 0.25], ["La", "8g", 0.2436, 0, 0], ["Cu", "8i", 0, 0, 0.1672], ["Zn", "8i", 0, 0, 0.332], ["Zn", "16m", 0, 0.2488, 0.084]], "relaxed_in": "r²SCAN", "starting_structure": "a calculated one from the Alexandria database"}, "ground_state": {"method": "r²SCAN", "program": "dft", "energy_above_hull_meV_per_atom": 31, "magnetic_order": "none"}, "notes_on_the_results": {"notes": ["The free electrons' plasma energy is 3.86 eV (3.7 along a, 3.9 along b and 3.9 along c). The mean ε₁ first rises through zero at 3.99 eV, but with an ε₂ of 5.0 that is too damped to count as a plasmon. The lowest zero that is sharp, or has little loss, is the plasmon at 12.15 eV.", "Up to 8 eV, the mean ε₂ of the transitions between bands has local peaks of 7.8 at 3.3 eV and 8.3 at 4.7 eV. It is already over 1 at 0.3 eV, the lowest energy that is looked at, so no onset is given. A clear window, in which it stays under 1 just above the plasmon, is looked for only where the plasmon lies under 5 eV.", "At 633 nm, depending on the polarisation, it reflects 72% along a, 63% along b and 62% along c, a contrast of 10 points.", "The absorption of a small sphere of it in water has no strong, clear peak between 0.5 and 5 eV, but rises to 68 μm² per μm³ by 5 eV. The sphere's plasmon needs ε₁ near −3.5 and a small ε₂.", "From 3.76 eV to 4.70 eV, ε₁ is negative for one polarisation and positive for another. But to count as hyperbolic it has to be larger in size than ε₂ in both, and no such range is 0.05 eV wide. Within that stretch it comes nearest at 4.12 eV, where ε is −2.5 + 4.5i along a, 2.3 + 5.7i along b and 1.8 + 6.0i along c."]}, "run_times": {"this_property": ["r²SCAN single point with independent-particle optics (12 atoms, 256 k-points, 202 bands, k·p interpolation between the k-points): 5.6 min on 4 vCPUs (Intel Xeon)."]}}